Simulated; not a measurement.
{"formula": "Ba2Sr6Ag", "space_group": "Fm-3m", "property": "magnetic ground state among collinear orders", "method": {"name": "r²SCAN", "program": "dft", "known_error": "On metals with no moment on V to Ni or in an f shell in our tests, it told rightly whether a magnet has a net moment or is an antiferromagnet in 4 of 7, gave moments to 7 of 18 that have no magnetic order, and made weak magnets' moments several times too large. Its competing phases and elements may have used any of our builds. Put on one zero, their energies agreed within 0.13 meV per atom in nine of ten, but about one magnetic run in fifty ended in another state."}, "notes": ["The moments are spins alone, and a site's is that within a sphere whose radius is about 0.4 of its atom's shortest bond.", "The polarisation is averaged over about 0.1 eV.", "r²SCAN can give a metal moments that are too large, or that the real one lacks, and can choose the wrong order."], "caution": "Some of these results are doubtful; see the notes after them.", "values": {"magnetic_order": "ferromagnetic", "kind_of_order_is_decided_in_this_method": true, "net_moment_μB_per_formula_unit": 0.32, "magnetisation_T": 0.007, "site_moments_μB": {"Ba": [0.1, -0.02], "Ag": -0.04}, "spin_polarisation_at_fermi_level_percent": 5, "list_of_orders": [{"order": "weak moments", "energy_meV_per_magnetic_atom": -42}, {"order": "parallel spins", "energy_meV_per_magnetic_atom": 0}, {"order": "no moments", "energy_meV_per_magnetic_atom": 45}]}, "structure": {"cell": {"a": 12.576}, "sites": [["Ba", "8c", 0.25, 0.25, 0.25], ["Sr", "24e", 0.2527, 0, 0], ["Ag", "4a", 0, 0, 0]], "relaxed_in": "r²SCAN", "starting_structure": "a calculated one from the Alexandria database"}, "ground_state": {"method": "r²SCAN", "program": "dft", "energy_above_hull_meV_per_atom": 13}, "notes_on_the_results": {"notes": ["By their coarse meshes of k-points, the list's energies can be several meV off.", "This is the lowest state found from four collinear starts. The list's distances and energies, per magnetic atom, are from rougher runs with fewer k-points, on the structure relaxed from parallel spins. With the two compared states relaxed and with the full k-points, the best other state, which has no moments, lies 108 meV per magnetic atom higher. Most of the moment lies outside the spheres of the atoms that count as magnetic, so these energies aren't couplings between those atoms' spins. The atoms that count as magnetic here are half of the Ba.", "It isn't a half-metal: the majority spin has a gap of 0.09 eV, but the Fermi level lies 0.19 eV above it."]}}